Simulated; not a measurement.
{"formula": "C14H8MnN8", "space_group": "C2/c", "property": "altermagnetism and spin splitting", "method": {"name": "r²SCAN+rVV10", "program": "dft", "known_error": "Its classing of a given order agreed with a second analysis for all 137 antiferromagnets in our tests, so it is as sure as the calculated order and structure."}, "notes": ["These values belong to the calculated collinear order, which may well not be the real one, and another order would have others.", "The remaining notes are on the crystal's structure and ground state.", "Without a U, the gap in r²SCAN+rVV10 of a compound with moments on an open d shell can be several times too narrow.", "r²SCAN+rVV10 can choose the wrong magnetic order, or give one to a crystal that really has none."], "caution": "The crystal's structure or ground state is in some doubt; see the notes after the results.", "structure": {"cell": {"a": 6.651, "b": 17.152, "c": 12.36, "beta": 89}, "sites": [["Mn", "4e", 0, 0.1266, 0.25], ["C", "8f", 0.0578, 0.2069, 0.6036], ["C", "8f", 0.0935, 0.303, 0.2814], ["C", "8f", 0.1347, 0.134, 0.6286], ["C", "8f", 0.1624, 0.2721, 0.6377], ["C", "8f", 0.1906, 0.3712, 0.3124], ["C", "8f", 0.2471, 0.5001, 0.1038], ["C", "8f", 0.2329, 0.4125, 0.965], ["N", "8f", 0.1636, 0.4439, 0.0526], ["N", "8f", 0.1668, 0.2325, 0.3077], ["N", "8f", 0.2173, 0.1215, 0.1132], ["N", "8f", 0.1897, 0.0498, 0.3415], ["H", "8f", 0.0791, 0.2137, 0.9415], ["H", "8f", 0.0598, 0.0811, 0.6038], ["H", "8f", 0.1091, 0.3305, 0.6209], ["H", "8f", 0.1317, 0.4278, 0.2916]], "relaxed_in": "r²SCAN+rVV10", "starting_structure": "a measured one from the Crystallography Open Database"}, "values": {"is_altermagnet": false, "largest_spin_moment_within_a_sphere_μB": 4.16}, "ground_state": {"method": "r²SCAN+rVV10", "program": "dft", "energy_above_hull_meV_per_atom": 252, "magnetic_order": "antiferromagnetic"}, "notes_on_the_results": {"notes": ["In the calculated order, spins are parallel out to 6.65 Å, and opposed in all of the Mn–Mn pairs at 7.55 Å and in all at 8.15 Å. The real crystal's pattern can be another.", "It isn't an altermagnet, since an inversion takes one spin's atoms to the other's, which makes the two spins' bands the same at every k-point. None of the orders that were searched is one.", "The remaining notes are on the crystal's structure and ground state.", "The crystal's relaxation moved far from the starting structure.", "Its volume ends 7% smaller than in the measured structure from which it began. The calculation leaves out thermal and zero-point expansion."]}}